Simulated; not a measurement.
{"formula": "ZnWO4", "space_group": "C2/c", "property": "dielectric response", "method": {"name": "r²SCAN perturbation theory for the field, and r²SCAN+rVV10 finite displacements for the vibrations, at 0 K", "program": "dft", "known_error": "In our tests against measurements, in r²SCAN, electronic permittivities under 5, in transition metals' compounds, were typically 10% off (4 crystals), and static ones under 20 were 4% off (85, mostly measured at room temperature)."}, "notes": ["The indices and the reflectance, at normal incidence, hold well below the gap and above the vibrations, and the polarisability is by Clausius and Mossotti's relation. A single permittivity is a mean over directions, and the single index and the reflectance follow from the mean electronic permittivity. The principal indices are listed lowest first, and the birefringence is their spread.", "Tensors have x along a and y in the plane of a and b, and a Born tensor is that of the atom at its site's listed position, with a row for each direction of the field. An element's sites are numbered in the structure's order.", "The listed frequencies are harmonic, at Γ and transverse, with each degenerate set given once. Stability away from Γ wasn't calculated.", "The values leave out spin–orbit coupling.", "The remaining notes are on the crystal's structure and ground state.", "In a wide-gap oxide of Ti, V, Nb, Ta, Mo or W, the gap in r²SCAN+rVV10 is typically 0 to 15% below the measured edge of absorption, by our tests."], "caution": "The crystal's structure or ground state is in some doubt; see the notes after the results.", "values": {"static_permittivity": 13.5, "electronic_permittivity": 4.29, "ionic_permittivity": 9.18, "refractive_index": 2.07, "principal_refractive_indices": [1.906, 2.067, 2.227], "birefringence": 0.321, "reflectance_below_the_gap": 0.122, "electronic_polarisability_Å3_per_formula_unit": 8.82, "static_permittivity_tensor": [[17.3, 0, -5.0], [0, 7.04, 0], [-5.0, 0, 16.1]], "electronic_permittivity_tensor": [[4.77, 0, -0.31], [0, 3.63, 0], [-0.31, 0, 4.46]], "born_charges_e": [{"site": "Zn", "mean": 2.52, "tensor": [[3.12, 0, 0.03], [0, 1.63, 0], [0.28, 0, 2.81]]}, {"site": "W", "mean": 5.57, "tensor": [[6.2, 0, -0.95], [0, 4.65, 0], [-1.32, 0, 5.86]]}, {"site": "O1", "mean": -2.19, "tensor": [[-1.68, 0.77, 0.49], [0.41, -1.47, -0.48], [0.38, -0.66, -3.41]]}, {"site": "O2", "mean": -1.86, "tensor": [[-2.98, 0.98, -0.03], [0.98, -1.67, 0.02], [0.13, 0.13, -0.93]]}], "infrared_active_frequencies_cm-1": [104, 151, 172, 212, 218, 270, 390, 391, 402, 451, 510, 603, 708, 815, 901], "permittivity_that_each_adds": [0.42, 0.9, 2.27, 2.97, 0.01, 0.06, 0.03, 0.39, 0.38, 0.06, 0.06, 0.98, 0.2, 0.41, 0.04], "other_optical_frequencies_cm-1": [70, 103, 135, 159, 161, 207, 210, 300, 340, 363, 425, 472, 486, 497, 724, 733, 816, 914], "highest_polar_longitudinal_frequency_cm-1": 933}, "measured": ["Measured on ZnWO4 (wolframite, P2/c): highest zone-centre phonon 906.9 cm⁻¹ (298 K, highest Raman-active mode, Ag; infrared modes not listed, Raman spectroscopy).", "Measured on ZnWO4 (P2/c): highest zone-centre phonon 906.9 cm⁻¹ (Raman scattering).", "Measured on ZnWO4 (P2/c): highest zone-centre phonon 906 cm⁻¹ (Raman spectroscopy).", "Measured on ZnWO4 (P2/c): refractive index 2.2.", "Measured on ZnWO4 (P2/c): refractive index 2.19 (single crystal, at 633 nm).", "Measured on ZnWO4 (P2/c): static permittivity 15 (microwave permittivity).", "Measured on ZnWO4 (P2/c): static permittivity 16.6."], "structure": {"cell": {"a": 6.424, "b": 12.383, "c": 4.757, "beta": 131.7}, "sites": [["Zn", "4e", 0, 0.119, 0.25], ["W", "4e", 0, 0.5914, 0.25], ["O", "8f", 0.2251, 0.4551, 0.2557], ["O", "8f", 0.2282, 0.3222, 0.7672]], "relaxed_in": "r²SCAN+rVV10", "starting_structure": "a calculated one from the Alexandria database"}, "ground_state": {"method": "r²SCAN+rVV10", "program": "dft", "energy_above_hull_meV_per_atom": 67, "magnetic_order": "none"}, "notes_on_the_results": {"notes": ["Light that passes straight through the layers has indices of 2.067 and 2.227, which differ by 0.160.", "For a field straight across the layers the static permittivity is 7.04. Of the 9.18 that the ions add to the mean permittivity, 2.97 comes from the vibration at 212 cm⁻¹ (kinetic energy 77% O and 20% W), 2.27 from that at 172 cm⁻¹ (55% Zn and 42% O) and 0.98 from that at 603 cm⁻¹ (90% O). The lowest vibration that adds 0.1 or more is at 104 cm⁻¹ (76% Zn and 20% W), and adds 0.42. The polar vibrations' mean frequency, weighted by what each adds and taken over inverse squares, is 199 cm⁻¹.", "The lowest optical vibration's kinetic energy is 68% W, 21% Zn and 11% O, and the highest one's 96% O.", "The structure's symmetry forbids piezoelectricity.", "The remaining notes are on the crystal's structure and ground state.", "The crystal lies 67 meV per atom above another structure of this formula, a measured one (COD 1520641) in space group P2/c."]}, "run_times": {"this_property": ["r²SCAN+rVV10 finite-difference Γ-point phonons with their ground state (12 atoms, 75 k-points): 53 s on 16 vCPUs (AMD EPYC).", "r²SCAN DFPT permittivity and Born charges with their ground state (12 atoms, 75 k-points, further k-points of its own for the field's response): 10 s on 16 vCPUs (AMD EPYC).", "Together these used 17 vCPU-minutes."]}}